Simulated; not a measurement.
{"film": "amorphous Ga–Zn oxide (Ga:Zn = 1:5)", "defect": "one added H", "method": "Plane-wave PAW DFT in VASP 6.6.1, with the potentials In_d, Ga_d_GW, Zn, O and H, at 450 eV, in a periodic amorphous cell of about 72 metal atoms, made self-consistent at the one k-point (¼, ¼, ¼). Each run begins with a rough one in PBEsol, which in a charged cell gives a BRMIX warning, as it starts from neutral atoms. Every run is a single point at a structure that r²SCAN relaxed in our DFT code, in a cell that a learned potential had quenched. A defect's structure is a minimum from a search about one site. It needn't be the lowest there, nor its charge the stable one. The cell has one defect for about 100 O, and a uniform background cancels any charge. Its O are matched to the perfect film's by the least movement, which also names any vacant site, and a distance from the defect is from the nearest of that site and its H. r²SCAN and LAK are meta-GGAs, and HSE06 is a screened hybrid. A shift is a core electron's binding energy, as XPS sees it, less its element's mean in the perfect cell. An initial-state shift has no hole, and is that of the depth of r²SCAN's 1s level, for the metals too. A shift with the hole comes from the cost in total energy of taking an electron from one atom's O 1s, In 3d, Ga 2p or Zn 2p shell and out of the cell, while the valence electrons relax, without spin, and the atoms and the other core electrons are held. That cost less the 1s level's depth is set against its mean over eight O, or two atoms of that metal, drawn at random from the perfect cell, and the difference is added to the initial-state shift. A defect's cell is aligned with the perfect one on the levels of the half of the atoms that lie furthest from the defect. The atoms described are any hydroxyl's O, the nearest metal to any H on metal and, where electrons are trapped, the nearby metal or pair of metals whose spheres gain most s electrons in r²SCAN. Beside an H, those must also match the metals that hold the electrons in our DFT code. If that leaves no O or no metal, the most changed one is added, which is that within 4 Å whose 1s level the defect moves most, up or down. In, Ga and Zn count as bonded to O within 2.65, 2.35 and 2.5 Å, and to H within 2.45, 2.2 and 2.25, and H to O within 1.3.", "film's_making": "The film is modelled by 7 cubic, periodic and stoichiometric cells of 150 atoms, with no surface and no hydrogen of their own. A learned potential cooled each from a melt, at 30 K/ps from 1,900 to 700 K, at no pressure. Most compositions were cooled more slowly, but those like this one then tend to crystallise. 1 more of this film's cells was dropped for beginning to crystallise. r²SCAN relaxed the cells to zero pressure, though a cube keeps a shear stress of about 1 GPa, and aged them: it put a vacancy (neutral, and +2) or a proton at each O, or a hydride beside each metal atom, relaxed, undid that and relaxed again, and kept any form that was over 0.04 eV lower with no O–O or metal–metal bond. A wider search can still find lower ones. A sputtered or ALD film isn't made so, and its structure may differ.", "known_errors": "An initial-state shift can have the wrong sign beside a defect: in our first 450 or so defects, r²SCAN's hole added 0.4 to 1.0 eV at a hydroxyl, and took 0.3 to 1.0 eV from a metal with trapped electrons, 0.2 ± 0.1 from a hydride's metal and 0.1 ± 0.2 from an O beside a vacancy. Beside a charged defect that was alone, with no free carriers, the shifts would be roughly 0.2 eV higher for each positive charge and lower for each negative one, which can be 100% of them, and that isn't added. The few drawn atoms leave the zero of the shifts with a hole unsure by about 0.04 eV, or 8% of a shift of 0.5 eV. In five defects' cells, a cutoff of 600 eV or four k-points moved r²SCAN's shifts by at most 0.01 eV, or 2% of their mean size. Between gases, such shifts were within about 5% of those of PySCF with all electrons, though each metal had only two or three gases. No larger cell was tried, and no second code has repeated a film.", "lab_check": "Against hydroxyls' measured O 1s shifts in eight crystalline hydroxides and oxyhydroxides, r²SCAN's were 14% (0.16 eV) off on average, mostly too small, which passes our bar of 25%. LAK's and HSE06's were 12% off. In amorphous InGaZnO₄, ZnGa₂O₄ and ZnAl₂O₄, seven separations of O 1s from a metal's line, less the same in that metal's own oxide, were 92% (0.23 eV) off in r²SCAN, which misses that bar, though the sources themselves scatter by 0.1 to 0.3 eV. The shifts of metal–metal bonds in GaSe and InSe had the right sign and were 33% too small, but are too few for a test. No shift at a vacancy or a hydride was checked.", "series": "XPS shifts: added H atoms in amorphous Ga–Zn oxide (Ga:Zn = 1:5)", "cell": {"name": "cell 7, site 124", "atoms_with_no_defect": "Ga12 Zn60 O78", "side_Å": 12.29, "film's_density_g/cm³": 5.27}, "charge": "−1", "hydrogen_is": "a hydroxyl", "atoms_within_4_Å_of_the_defect_or_described_below,_by_their_numbers_in_this_cell,_xyz_in_Å": "H 150: 0.00 0.00 0.00; O 124: -0.11 -0.82 0.56; O 108: 0.10 1.45 -0.95; Zn 31: -1.43 0.55 -1.67; Zn 36: -0.35 0.21 2.26; Zn 59: 1.94 -1.48 0.12; Zn 43: -1.78 -1.84 0.16; O 132: 1.84 -0.83 -1.83; O 82: -0.86 2.03 1.65; Zn 65: 1.73 1.17 -1.98; Ga 11: -0.23 2.91 0.14; O 138: -2.84 -0.61 -0.86; Zn 40: 0.26 -2.08 -2.23; O 144: -1.17 -0.83 -3.00; O 89: 1.22 -0.19 3.30; O 116: -0.99 -3.23 -1.02; Zn 20: 2.88 -0.64 2.18; O 81: 1.66 -3.28 -0.62; O 80: -2.10 0.06 3.19; O 121: -2.75 1.84 -2.22", "about_this_form": ["In r²SCAN this form's highest filled level lies over the conduction edge or within 0.3 eV of it, so in a larger cell the band may take its electrons.", "Its H is bonded as at charge +1, and metals nearby trap the two further electrons. Except in Ga-rich films with no In, such forms nearly always lie over their site's form at +1 in HSE06, even with the Fermi level at the conduction edge.", "The film doesn't go back once this defect is undone, so its changes include a lasting rearrangement."], "atoms": [{"line": "O 1s of atom 124", "is": "a hydroxyl's O", "neighbours_(and_how_many_O_each_metal_has)": "Zn at 2.00 Å (4 O), Zn at 2.00 Å (4 O), Zn at 2.20 Å (3 O); H at 0.994 Å", "from_the_defect_Å": 0.99, "in_the_perfect_film": "Zn at 1.94 Å (4 O), Zn at 1.95 Å (4 O), Zn at 2.00 Å (4 O), Zn at 2.16 Å (5 O)", "moved_from_there_Å": 0.32, "initial-state_shift_in_r²SCAN_eV": 0.62, "of_which_the_change_from_the_perfect_film_eV": 0.76, "shift_with_the_hole_eV": {"r²SCAN": 1.05, "LAK": 1.16, "HSE06": 1.01}}, {"line": "Zn 2p of atom 59", "is": "a metal with a share of the trapped electrons", "neighbours": "O at 1.96, 2.06 and 2.20 Å; nearest metal Zn at 2.42 Å", "from_the_defect_Å": 2.44, "in_the_perfect_film": "O at 1.91, 1.99, 2.00 and 2.03 Å; nearest metal Zn at 2.76 Å", "moved_from_there_Å": 0.43, "s_electrons_gained_in_r²SCAN": 0.12, "initial-state_shift_in_r²SCAN_eV": 0.35, "of_which_the_change_from_the_perfect_film_eV": 0.67, "shift_with_the_hole_eV": {"r²SCAN": -0.59, "LAK": -0.66, "HSE06": -0.79}}, {"line": "Zn 2p of atom 20", "is": "a metal with a share of the trapped electrons", "neighbours": "O at 2.05, 2.06 and 2.14 Å; nearest metal Zn at 2.42 Å", "from_the_defect_Å": 3.67, "in_the_perfect_film": "O at 1.91, 1.93, 2.03 and 2.30 Å; nearest metal Zn at 2.86 Å", "moved_from_there_Å": 0.79, "s_electrons_gained_in_r²SCAN": 0.09, "initial-state_shift_in_r²SCAN_eV": 0.54, "of_which_the_change_from_the_perfect_film_eV": 0.24, "shift_with_the_hole_eV": {"r²SCAN": -0.35, "LAK": -0.41, "HSE06": -0.53}}], "other_atoms_within_4_Å": {"columns": "the atom (and its neighbours), its distance from the defect in Å, its initial-state shift in r²SCAN, and the change in that from the perfect film, in eV", "rows": ["O 108 (GaZn2) 1.74 0.00 0.63", "Zn 31 (4 O, was 5 O) 2.26 -0.30 0.25", "Zn 36 (4 O) 2.29 -0.19 0.14", "Zn 43 (4 O) 2.57 0.00 -0.03", "O 132 (Zn4) 2.72 0.13 0.14", "O 82 (GaZn3) 2.76 -0.16 -0.03", "Zn 65 (4 O) 2.88 -0.15 0.29", "Ga 11 (4 O) 2.92 -0.05 0.18", "O 138 (Zn4, was Zn5) 3.02 -0.28 -0.14", "Zn 40 (5 O) 3.06 -0.03 0.01", "O 144 (Zn4) 3.32 -0.26 0.05", "O 89 (Zn4) 3.52 -0.18 -0.21", "O 116 (GaZn3) 3.53 0.30 0.00", "O 81 (GaZn3) 3.73 -0.21 -0.08", "O 80 (Zn4) 3.82 -0.21 -0.11", "O 121 (Zn4) 3.98 0.07 0.17"]}, "initial-state_shifts_in_r²SCAN_of_the_cell's_77_O_other_than_a_hydroxyl's": {"mean_change_from_the_perfect_film_of_the_10_within_4_Å_eV": 0.04, "greatest_eV": {"here": 0.62, "at_the_same_sites_in_the_perfect_film": 0.79}, "number_over_+0.8_eV": {"here": 0, "at_the_same_sites_in_the_perfect_film": 0}}, "rough_addition_to_the_shifts_beside_the_defect_if_it_were_alone,_with_no_background_or_free_carriers,_as_a_point_charge_in_the_film's_calculated_static_permittivity_eV": -0.25, "mean_seconds_for_one_hole_on_16_vCPUs,_with_the_last_two_starting_from_r²SCAN's_orbitals": {"the start in PBEsol": 257, "r²SCAN": 276, "LAK": 330, "HSE06": 2643}, "run_times": ["r²SCAN ground state, with core levels and field gradients, in VASP, 2 runs (150 to 151 atoms): 501 to 628 s each on 16 vCPUs (AMD EPYC, Intel Xeon).", "single points with a core hole in r²SCAN, then LAK, then HSE06, in VASP, 3 runs (151 atoms): 2,889 to 4,343 s each on 16 vCPUs (AMD EPYC, Intel Xeon).", "LAK ground state, with core levels and field gradients, in VASP (151 atoms): 452 s on 16 vCPUs (AMD EPYC).", "HSE06 ground state, with core levels and field gradients, in VASP (151 atoms): 2,955 s on 16 vCPUs (Intel Xeon)."]}